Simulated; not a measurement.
{"formula": "TiPd2Pt", "space_group": "P4/mmm", "property": "plasma frequency and Fermi velocity", "method": {"name": "r²SCAN", "program": "The DFT code and BoltzTraP2 26.3.1", "known_error": "In our tests on 28 metals, its plasma frequencies missed the measured ones by 13% in the median and were mostly too high, most of all in the magnets Fe and FeSn, at 1.7 and 2.6 times the measured."}, "notes": ["BoltzTraP2 interpolated the bands from 308 irreducible k-points. The sums over the Fermi surface are at 300 K, without spin–orbit coupling. The plasma frequency is Drude's, unscreened. All electrons are taken to have one mean free path λ, which isn't calculated. Correlations that make electrons heavier are left out."], "values": {"plasma_frequency_eV": 2.67, "rms_fermi_velocity_1e5_m_per_s": 4.38, "resistivity_times_mean_free_path_1e-16_ohm_m2": 36.4, "lowest_plasma_frequency_eV": 2.56, "highest_plasma_frequency_eV": 2.73, "resistivity_times_mean_free_path_along_best_axis_1e-16_ohm_m2": 33.8, "resistivity_times_mean_free_path_along_worst_axis_1e-16_ohm_m2": 43.2}, "structure": {"cell": {"a": 3.874, "c": 3.956}, "sites": [["Ti", "1a", 0, 0, 0], ["Pd", "2e", 0, 0.5, 0.5], ["Pt", "1c", 0.5, 0.5, 0]], "relaxed_in": "r²SCAN", "starting_structure": "a calculated one from the Alexandria database"}, "ground_state": {"method": "r²SCAN", "program": "dft", "energy_above_hull_meV_per_atom": 12, "magnetic_order": "none"}, "notes_on_the_results": {"notes": ["The plasma frequency is 2.73 eV in the ab plane and 2.56 along c, with a root mean square of 2.67. On their own k-mesh, these sums have 0.21 states per eV and atom at the Fermi level.", "The resistivity times λ is 33.8 × 10⁻¹⁶ Ω m² in the ab plane and 43.2 along c, with a harmonic mean of 36.4."]}, "run_times": {"this_property": ["r²SCAN single point with band energies, 3 runs (4 atoms, 686 k-points): from 8 s (bands at 128 k-points) to 16 s (bands at 320 k-points) on 4 vCPUs (AMD EPYC), summing to 32 s.", "BoltzTraP2, band interpolation and Boltzmann transport, 2 runs (4 atoms, 6 bands): 9 s (308 irreducible k-points) and 10 s (128 irreducible k-points) on 4 vCPUs (AMD EPYC).", "Together these used 3.4 vCPU-minutes."]}}